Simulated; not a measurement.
{"formula": "BN", "space_group": "P6_3mc", "property": "point defect", "of": {"defect": "Al on B's site"}, "method": {"name": "DD-RSH-CAM supercell at one k-point, with the atoms held where r²SCAN left them after a search in PBEsol, and corrected for its size", "program": "VASP 6.6.1, with our DFT code for the band gap and the permittivities, and pydefect 0.10.1 for the correction"}, "notes": ["Charges from +2 to −2 were calculated, in a supercell of 128 atoms whose images lie 9.8 Å apart. There, at one mean-value k-point, away from Γ, VASP relaxed 15 defect structures with PBEsol, and then, with r²SCAN, the best at each charge that the defect held. A relaxation stops, often at its first step in the second functional, once it is predicted to gain under 4 meV more in the first or 8 meV in the second, and that gain is counted. One that runs out of steps may have up to 50 meV left. The size correction (after Kumagai and Oba) uses a static permittivity of 6.7 to 7.2 by axis.", "An electron that might trap itself beside it wasn't sought. Only the nearest neighbours are listed, so longer bonds may be left out.", "The remaining notes are on the crystal's structure and ground state.", "The gap in r²SCAN is typically 20 to 30% too narrow, by our tests."], "values": {"host_band_gap_eV": 7.37, "stable_charges": [0], "transition_levels": []}, "structure": {"cell": {"a": 2.544, "c": 4.208}, "sites": [["B", "2b", "1/3", "2/3", 0], ["N", "2b", "1/3", "2/3", 0.3746]], "relaxed_in": "r²SCAN", "starting_structure": "a calculated one from the Materials Project"}, "ground_state": {"method": "r²SCAN", "program": "our DFT code", "energy_above_hull_meV_per_atom": 78, "magnetic_order": "none"}, "notes_on_the_results": {"notes": ["VASP then ran DD-RSH-CAM on one of the defect's structures and on the perfect cell, with the atoms held. Those are the states that were stable in r²SCAN or might become so, and the hybrid hasn't tested any other charge. The valence-band top is the perfect cell's highest level, moved by r²SCAN's step from its k-point to the true top, and the gap of 7.4 eV is DD-RSH-CAM's by our DFT code. DD-RSH-CAM's share of exact exchange falls from 100% at short range to 22% at long range, which is the inverse of the crystal's electronic permittivity, and is half way between at 0.3 Å.", "The defect is neutral at every Fermi level, with no level found in the gap. No positive state was found to be stable in the gap. No negative state was found to be stable in the gap.", "Counting from the valence-band top, the study from r²SCAN's energies, in HSE06's gap of 6.5 eV, has no level in the gap.", "At a charge of 0, it has 4 N at 1.74 Å, where B had 4 N at 1.56 Å.", "The remaining notes are on the crystal's structure and ground state.", "The crystal lies 78 meV per atom above another structure of this formula, a measured one (COD 9008997) in space group P6_3/mmc, whose strongest bonds, judged by their lengths, form layers."], "on_the_method": {"known_error": "This sort of defect wasn't checked systematically, but donors' levels deeper than 0.1 eV were 0.4 eV from measured ones on average, and anion vacancies' 0.2 eV."}}, "run_times": {"this_property": ["Our DFT code, r²SCAN DFPT permittivity and Born charges with their ground state (4 atoms, 486 k-points, further k-points of its own for the field's response): 8 s on 4 vCPUs (AMD EPYC).", "Our DFT code, RPA@r²SCAN dielectric matrix at one q-point with its ground state (4 atoms, 18 k-points, 212 empty bands, 150 eV screening cutoff): 2 s on 4 vCPUs (AMD EPYC).", "Our DFT code, DD-RSH-CAM single point (4 atoms, 320 k-points): 5 s on 16 vCPUs (AMD EPYC).", "Our DFT code, DD-RSH-CAM's screened stand-in single point with band energies, 2 runs (4 atoms, 320 k-points, bands at 1 k-point): 6 to 7 s each on 16 vCPUs (AMD EPYC).", "Our DFT code, r²SCAN single point (4 atoms, 486 k-points): 4 s on 4 vCPUs (AMD EPYC).", "Our DFT code, HSE06 single point with band energies, 2 runs (4 atoms, 320 k-points, bands at 1 k-point): 5 to 6 s each on 16 vCPUs (AMD EPYC).", "Our DFT code, r²SCAN single point with band energies (4 atoms, 1,008 k-points, bands at 4 k-points): 5 s on 4 vCPUs (AMD EPYC).", "Our DFT code, r²SCAN DFPT Γ-point phonons, permittivity and Born charges with their ground state (4 atoms, 486 k-points, further k-points of its own for the field's response): 9 s on 4 vCPUs (AMD EPYC).", "pydefect, finite-size charge corrections, 13 runs: 2 to 3 s each on 4 vCPUs (AMD EPYC), summing to 28 s.", "Its runs, timed or not, include those on the perfect crystal, and the semilocal search for the defect's structures."]}}